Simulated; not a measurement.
{"formula": "SnSe", "space_group": "Cmcm", "property": "electric field gradients and quadrupole couplings", "method": {"name": "r²SCAN+rVV10", "program": "dft", "known_error": "In our tests on 74 crystals, 83 quadrupole couplings of various elements lay typically 10% from the measured ones, and within 25% four times in five, though small ones can be far off."}, "notes": ["The gradients are for atoms at rest. Vzz is the tensor's principal value of largest size.", "Spin–orbit coupling is left out, which can move the gradients at and beside Sn. In our tests it moved some heavy elements' by next to nothing, and Bi's in Bi₂Se₃ by over half.", "The remaining notes are on the crystal's structure and ground state.", "A crystal with this formula and space group has been made, but this one began from another, predicted structure, and needn't have the same arrangement of atoms."], "caution": "Some of these results are doubtful; see the notes after them.", "values": {"sites": {"Sn": {"Vzz_1e21_V_per_m2": -15.2, "asymmetry": 0.86}, "Se": {"Vzz_1e21_V_per_m2": 1.89, "asymmetry": 0.43, "Vzz_axis": "along a"}}}, "structure": {"cell": {"a": 3.854, "b": 11.49, "c": 6.038}, "sites": [["Sn", "4c", 0, 0.1563, 0.25], ["Se", "4c", 0, 0.8217, 0.25]], "relaxed_in": "r²SCAN+rVV10", "starting_structure": "a calculated one from the Materials Project"}, "ground_state": {"method": "r²SCAN+rVV10", "program": "dft", "energy_above_hull_meV_per_atom": 128, "magnetic_order": "none"}, "notes_on_the_results": {"notes": ["By Löwdin's projections, Se's p orbital along the axis of Vzz holds 1.46 electrons, and the two across it 1.51 each on average. These counts move charge from anions to cations, so they compare only between sites with like neighbours, and to about 0.03 electron. In our tests an imbalance of under 0.2 electron followed the gradient poorly.", "Where the asymmetry is near 1, Vzz's sign and axis say little.", "The remaining notes are on the crystal's structure and ground state.", "The crystal lies 128 meV per atom above another structure of this formula, one from the Materials Project in space group Pnma.", "In r²SCAN+rVV10, a gap as narrow as this crystal's is often half the real one, or less."]}, "run_times": {"this_property": ["r²SCAN+rVV10 single point with electric field gradients (4 atoms, 288 k-points): 15 s on 4 vCPUs (Intel Xeon).", "r²SCAN+rVV10 single point (4 atoms, 288 k-points): 17 s on 4 vCPUs (Intel Xeon).", "Together these used 2.1 vCPU-minutes."]}}